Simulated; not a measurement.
{"formula": "CdS2O3·2H2O", "space_group": "P2_1/c", "property": "spin–orbit splittings at the band edges", "method": {"name": "r²SCAN with spin–orbit coupling", "program": "dft", "known_error": "In our tests on 11 semiconductors with no atom heavier than tellurium, r²SCAN's split-off energies were typically 5% under the measured ones (in Carrier and Wei, arXiv:cond-mat/0403409), while its gaps are usually too narrow, and its spin splittings have had only one test against measurement (Sakano et al., arXiv:1205.3005)."}, "notes": ["The bands, and so the gap, were made self-consistent with spin–orbit coupling, with no atom moved.", "The crystal has an inversion, which with time reversal keeps every level twofold, so no band's spins are split.", "Coordinates of k are in the reciprocal axes of the conventional cell.", "The remaining notes are on the crystal's structure and ground state.", "The gap in r²SCAN+rVV10 is typically 20 to 30% too narrow, by our tests."], "structure": {"cell": {"a": 5.598, "b": 7.082, "c": 14.014, "beta": 101.51}, "sites": [["Cd", "4e", 0.1286, 0.172, 0.181], ["H", "4e", 0.2472, 0.1649, 0.9818], ["H", "4e", 0.2221, 0.627, 0.4943], ["H", "4e", 0.326, 0.139, 0.5335], ["H", "4e", 0.3826, 0.6398, 0.4164], ["S", "4e", -0.008, 0.5298, 0.1669], ["S", "4e", 0.3039, 0.6818, 0.1601], ["O", "4e", 0.2146, 0.6312, 0.6214], ["O", "4e", 0.2274, 0.5894, 0.4274], ["O", "4e", 0.2979, 0.2274, 0.0444], ["O", "4e", 0.4256, 0.5844, 0.092], ["O", "4e", 0.4516, 0.6998, 0.2589]], "relaxed_in": "r²SCAN+rVV10", "starting_structure": "a measured one from the Crystallography Open Database"}, "values": {"r²SCAN_gap_without_the_coupling_eV": 3.94, "r²SCAN_gap_with_the_coupling_eV": 3.94, "valence_top_at": "near k = (0.29, 0, −0.17)", "conduction_bottom_at": "Γ", "valence_spin_splitting_meV": 0, "valence_spin_splitting_coefficient_α_eV_Å": 0, "conduction_spin_splitting_meV": 0, "conduction_spin_splitting_coefficient_α_eV_Å": 0}, "ground_state": {"method": "r²SCAN+rVV10", "program": "dft", "energy_above_hull_meV_per_atom": 39, "magnetic_order": "none"}, "notes_on_the_results": {"notes": ["Without the coupling, neither edge is a threefold level that lies clear of the other bands, so no split-off energy is given."]}, "run_times": {"this_property": ["r²SCAN single point, 2 runs (48 atoms): 7 s (24 k-points) and 16 s (84 k-points) on 16 vCPUs (AMD EPYC).", "r²SCAN single point with band energies, 2 runs (48 atoms, 24 k-points): 9 s (bands at 15 k-points) and 22 s (bands at 56 k-points) on 16 vCPUs (AMD EPYC).", "r²SCAN+SOC single point with band energies (48 atoms, 24 k-points, with a search for the band edges over many further k-points): 28 s on 16 vCPUs (AMD EPYC).", "Together these used 22 vCPU-minutes."]}}